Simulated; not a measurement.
{"formula": "Pr4Y11S22", "space_group": "C2/m", "property": "plasma frequency and Fermi velocity", "method": {"name": "r²SCAN", "program": "Our DFT code and BoltzTraP2 26.3.1", "known_error": "In our tests on 28 metals, its plasma frequencies missed the measured ones by 13% in the median and were mostly too high, most of all in the magnets Fe and FeSn, at 1.7 and 2.6 times the measured."}, "notes": ["BoltzTraP2 interpolated the bands from 685 irreducible k-points. The sums over the Fermi surface are at 300 K, without spin–orbit coupling. The plasma frequency is Drude's, unscreened. All electrons are taken to have one mean free path λ, which isn't calculated. Correlations that make electrons heavier are left out.", "The remaining notes are on the crystal's structure and ground state.", "Pr is calculated as trivalent, with its 4f electrons held in the core, so their moment and levels are left out. Its PAW file is pslibrary's, regenerated with an added f projector that was set by agreement with VASP."], "structure": {"cell": {"a": 39.385, "b": 3.972, "c": 11.416, "beta": 91.77}, "sites": [["Pr", "4i", 0.1048, 0, 0.0108], ["Pr", "4i", 0.3676, 0, 0.3496], ["Y", "2a", 0, 0, 0], ["Y", "4i", 0.0702, 0, 0.3584], ["Y", "4i", 0.2022, 0, 0.9418], ["Y", "4i", 0.2645, 0, 0.3523], ["Y", "4i", 0.3417, 0, 0.6994], ["Y", "4i", 0.4614, 0, 0.2711], ["S", "4i", 0.0077, 0, 0.2406], ["S", "4i", 0.0878, 0, 0.7534], ["S", "4i", 0.1354, 0, 0.4519], ["S", "4i", 0.1686, 0, 0.1501], ["S", "4i", 0.1884, 0, 0.6906], ["S", "4i", 0.2552, 0, 0.1198], ["S", "4i", 0.2795, 0, 0.5915], ["S", "4i", 0.3504, 0, 0.0934], ["S", "4i", 0.4067, 0, 0.7894], ["S", "4i", 0.4425, 0, 0.4926], ["S", "4i", 0.453, 0, 0.031]], "relaxed_in": "r²SCAN", "starting_structure": "a calculated one from the Materials Project"}, "values": {"plasma_frequency_eV": 1.13, "rms_fermi_velocity_1e5_m_per_s": 4.16, "resistivity_times_mean_free_path_1e-16_ohm_m2": 168, "lowest_plasma_frequency_eV": 0.39, "highest_plasma_frequency_eV": 1.81, "resistivity_times_mean_free_path_along_best_axis_1e-16_ohm_m2": 70.1, "resistivity_times_mean_free_path_along_worst_axis_1e-16_ohm_m2": null}, "ground_state": {"method": "r²SCAN", "program": "our DFT code", "energy_above_hull_meV_per_atom": 0, "magnetic_order_without_4f_moments": "none"}, "notes_on_the_results": {"notes": ["The plasma frequency is 1.81 eV along b, 0.65 at 35° from [10−1] and 0.39 at 22° from [101], with a root mean square of 1.13. On their own k-mesh, these sums have 0.068 states per eV and atom at the Fermi level.", "The resistivity times λ is 70.1 × 10⁻¹⁶ Ω m² along b, 384 at 35° from c and 1100 at 21° from [101], with a harmonic mean of 168. A product of over 999 isn't given as a value, since it is only rough, and the k-mesh's noise can make it far too low.", "The remaining notes are on the crystal's structure and ground state.", "The ground state's Fermi level lies about 0.6 eV above a gap of about 1.2 eV, with 1 electron between them for every 37 atoms."]}, "run_times": {"this_property": ["Our DFT code, r²SCAN single point with band energies, 7 runs (37 atoms, 60 k-points): from 38 s (bands at 30 k-points) to 3.3 min (bands at 685 k-points) on 16 vCPUs (AMD EPYC), summing to 13 min.", "BoltzTraP2, band interpolation and Boltzmann transport, 4 runs (37 atoms, 4 bands): from 2 s (30 irreducible k-points) to 5 s (685 irreducible k-points) on 4 vCPUs (AMD EPYC), summing to 12 s.", "Together these used 3.4 vCPU-hours."]}}